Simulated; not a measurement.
{"formula": "Mn4(P4O13)(PO4)(P2O7)", "space_group": "P-1", "property": "electric field gradients and quadrupole couplings", "method": {"name": "r²SCAN+U (U = 1.7 eV on Mn)", "program": "dft", "known_error": "In our tests on 74 crystals, none a known magnet or with a U, 83 quadrupole couplings lay typically 10% from the measured ones, but small ones can be far off, and in four salts with nearly degenerate d orbitals Fe's Mössbauer splittings were mostly 1.6 to 3 times too large."}, "notes": ["The gradients are for atoms at rest. Vzz is the tensor's principal value of largest size. A coupling is the size of eQVzz/h, for the isotope's tabulated quadrupole moment Q (Stone, IAEA, INDC(NDS)-0833, 2021). A site's number counts its element's sites in the structure's order.", "The gradients are those of the magnetic state, whose order, uneven filling of the orbitals or slight distortion can give a site a gradient or an asymmetry that the structure's symmetry forbids. Where it makes a site's atoms differ, the largest is given. An NQR line leaves out the hyperfine field of that order, which would split it.", "The remaining notes are on the crystal's structure and ground state.", "In our tests on oxides, the gap in r²SCAN with a U missed measured ones by 0.5 eV on average, and was about as often too wide as too narrow.", "r²SCAN+U can choose the wrong magnetic order, or give one to a crystal that really has none."], "caution": "Some of these results are doubtful; see the notes after them.", "values": {"sites": {"Mn1": {"Vzz_1e21_V_per_m2": 2.69, "asymmetry": 0.16, "Vzz_axis": "towards a neighbouring O", "isotope": "55Mn", "quadrupole_coupling_size_MHz": 21.5, "highest_NQR_line_MHz": 6.42}, "Mn2": {"Vzz_1e21_V_per_m2": -8.73, "asymmetry": 0.2, "Vzz_axis": "towards a neighbouring O", "isotope": "55Mn", "quadrupole_coupling_size_MHz": 69.7, "highest_NQR_line_MHz": 20.7}, "Mn3": {"Vzz_1e21_V_per_m2": -2.77, "asymmetry": 0.61, "Vzz_axis": "at 81° to its shortest bond (to O)", "isotope": "55Mn", "quadrupole_coupling_size_MHz": 22.1, "highest_NQR_line_MHz": 6.23}, "Mn4": {"Vzz_1e21_V_per_m2": -3.34, "asymmetry": 0.11, "Vzz_axis": "at 68° to its shortest bond (to O)", "isotope": "55Mn", "quadrupole_coupling_size_MHz": 26.7, "highest_NQR_line_MHz": 7.98}, "P1": {"Vzz_1e21_V_per_m2": -4.17, "asymmetry": 0.99}, "P2": {"Vzz_1e21_V_per_m2": 5.0, "asymmetry": 0.46}, "P3": {"Vzz_1e21_V_per_m2": -2.18, "asymmetry": 0.46}, "P4": {"Vzz_1e21_V_per_m2": 5.28, "asymmetry": 0.96}, "P5": {"Vzz_1e21_V_per_m2": -6.17, "asymmetry": 0.49}, "P6": {"Vzz_1e21_V_per_m2": 6.31, "asymmetry": 0.47}, "P7": {"Vzz_1e21_V_per_m2": 5.82, "asymmetry": 0.28}, "O1": {"Vzz_1e21_V_per_m2": 11.0, "asymmetry": 0.27, "isotope": "17O", "quadrupole_coupling_size_MHz": 6.8, "highest_NQR_line_MHz": 2.01}, "O2": {"Vzz_1e21_V_per_m2": -10.6, "asymmetry": 0.87, "isotope": "17O", "quadrupole_coupling_size_MHz": 6.54, "highest_NQR_line_MHz": 1.77}, "O3": {"Vzz_1e21_V_per_m2": 11.3, "asymmetry": 0.59, "isotope": "17O", "quadrupole_coupling_size_MHz": 6.99, "highest_NQR_line_MHz": 1.98}, "O4": {"Vzz_1e21_V_per_m2": 11.3, "asymmetry": 0.63, "isotope": "17O", "quadrupole_coupling_size_MHz": 7.01, "highest_NQR_line_MHz": 1.97}, "O5": {"Vzz_1e21_V_per_m2": 11.6, "asymmetry": 0.5, "isotope": "17O", "quadrupole_coupling_size_MHz": 7.18, "highest_NQR_line_MHz": 2.06}, "O6": {"Vzz_1e21_V_per_m2": 10.2, "asymmetry": 0.8, "isotope": "17O", "quadrupole_coupling_size_MHz": 6.34, "highest_NQR_line_MHz": 1.73}, "O7": {"Vzz_1e21_V_per_m2": 9.92, "asymmetry": 0.21, "isotope": "17O", "quadrupole_coupling_size_MHz": 6.14, "highest_NQR_line_MHz": 1.83}, "O8": {"Vzz_1e21_V_per_m2": 12.6, "asymmetry": 0.03, "isotope": "17O", "quadrupole_coupling_size_MHz": 7.78, "highest_NQR_line_MHz": 2.33}, "O9": {"Vzz_1e21_V_per_m2": 10.8, "asymmetry": 0.57, "isotope": "17O", "quadrupole_coupling_size_MHz": 6.68, "highest_NQR_line_MHz": 1.9}, "O10": {"Vzz_1e21_V_per_m2": 11.9, "asymmetry": 0.08, "isotope": "17O", "quadrupole_coupling_size_MHz": 7.34, "highest_NQR_line_MHz": 2.2}, "O11": {"Vzz_1e21_V_per_m2": 14.1, "asymmetry": 0.35, "isotope": "17O", "quadrupole_coupling_size_MHz": 8.7, "highest_NQR_line_MHz": 2.55}, "O12": {"Vzz_1e21_V_per_m2": 13.1, "asymmetry": 0.51, "isotope": "17O", "quadrupole_coupling_size_MHz": 8.12, "highest_NQR_line_MHz": 2.33}, "O13": {"Vzz_1e21_V_per_m2": 11.2, "asymmetry": 0.34, "isotope": "17O", "quadrupole_coupling_size_MHz": 6.93, "highest_NQR_line_MHz": 2.04}, "O14": {"Vzz_1e21_V_per_m2": 10.4, "asymmetry": 0.33, "isotope": "17O", "quadrupole_coupling_size_MHz": 6.42, "highest_NQR_line_MHz": 1.89}, "O15": {"Vzz_1e21_V_per_m2": 13.8, "asymmetry": 0.34, "isotope": "17O", "quadrupole_coupling_size_MHz": 8.55, "highest_NQR_line_MHz": 2.51}, "O16": {"Vzz_1e21_V_per_m2": 10.7, "asymmetry": 0.25, "isotope": "17O", "quadrupole_coupling_size_MHz": 6.64, "highest_NQR_line_MHz": 1.97}, "O17": {"Vzz_1e21_V_per_m2": 10.5, "asymmetry": 0.29, "isotope": "17O", "quadrupole_coupling_size_MHz": 6.5, "highest_NQR_line_MHz": 1.92}, "O18": {"Vzz_1e21_V_per_m2": 13.4, "asymmetry": 0.43, "isotope": "17O", "quadrupole_coupling_size_MHz": 8.31, "highest_NQR_line_MHz": 2.41}, "O19": {"Vzz_1e21_V_per_m2": -9.98, "asymmetry": 0.8, "isotope": "17O", "quadrupole_coupling_size_MHz": 6.18, "highest_NQR_line_MHz": 1.69}, "O20": {"Vzz_1e21_V_per_m2": 11.5, "asymmetry": 0.16, "isotope": "17O", "quadrupole_coupling_size_MHz": 7.14, "highest_NQR_line_MHz": 2.13}, "O21": {"Vzz_1e21_V_per_m2": 10.8, "asymmetry": 0.33, "isotope": "17O", "quadrupole_coupling_size_MHz": 6.67, "highest_NQR_line_MHz": 1.96}, "O22": {"Vzz_1e21_V_per_m2": 9.56, "asymmetry": 0.71, "isotope": "17O", "quadrupole_coupling_size_MHz": 5.92, "highest_NQR_line_MHz": 1.64}, "O23": {"Vzz_1e21_V_per_m2": 9.1, "asymmetry": 0.08, "isotope": "17O", "quadrupole_coupling_size_MHz": 5.63, "highest_NQR_line_MHz": 1.69}, "O24": {"Vzz_1e21_V_per_m2": 9.09, "asymmetry": 0.11, "isotope": "17O", "quadrupole_coupling_size_MHz": 5.63, "highest_NQR_line_MHz": 1.68}}}, "structure": {"cell": {"a": 10.01, "b": 10.479, "c": 10.591, "alpha": 110.22, "beta": 110.37, "gamma": 106.46}, "sites": [["Mn", "2i", 0.0002, 0.3881, 0.2423], ["Mn", "2i", 0.0142, 0.1617, 0.3912], ["Mn", "2i", 0.4904, 0.1163, 0.4243], ["Mn", "2i", 0.4996, 0.3259, 0.917], ["P", "2i", 0.2282, 0.681, 0.61], ["P", "2i", 0.2358, 0.48, 0.742], ["P", "2i", 0.2598, 0.0619, 0.5551], ["P", "2i", 0.2416, 0.1087, 0.9695], ["P", "2i", 0.2813, 0.2999, 0.2727], ["P", "2i", 0.3053, 0.8895, 0.0625], ["P", "2i", 0.2973, 0.5628, 0.2343], ["O", "2i", 0.0889, -0.01, 0.8236], ["O", "2i", 0.1184, 0.7213, 0.6767], ["O", "2i", 0.1367, 0.5316, 0.811], ["O", "2i", 0.1148, 0.4706, 0.1618], ["O", "2i", 0.1235, 0.7869, 0.9505], ["O", "2i", 0.1474, 0.3082, 0.3099], ["O", "2i", 0.1554, 0.9382, 0.568], ["O", "2i", 0.1252, 0.5655, 0.4401], ["O", "2i", 0.162, 0.0869, 0.425], ["O", "2i", 0.1394, 0.3267, 0.5992], ["O", "2i", 0.1884, 0.173, 0.0943], ["O", "2i", 0.3083, 0.6042, 0.6978], ["O", "2i", 0.3598, 0.2155, 0.7059], ["O", "2i", 0.329, 0.9517, 0.2251], ["O", "2i", 0.3464, 0.0347, 0.0322], ["O", "2i", 0.3423, 0.2442, 0.9694], ["O", "2i", 0.33, 0.5709, 0.1087], ["O", "2i", 0.3714, 0.4574, 0.2836], ["O", "2i", 0.3766, 0.016, 0.5063], ["O", "2i", 0.3661, 0.7125, 0.3758], ["O", "2i", 0.3653, 0.8226, 0.6527], ["O", "2i", 0.3809, 0.4977, 0.8714], ["O", "2i", 0.3977, 0.2693, 0.3717], ["O", "2i", 0.411, 0.8215, 0.0353]], "relaxed_in": "r²SCAN+U (U = 1.7 eV on Mn)", "starting_structure": "a calculated one from the Materials Project"}, "ground_state": {"method": "r²SCAN+U", "program": "dft", "energy_above_hull_meV_per_atom": 21, "magnetic_order": "ferromagnetic", "kind_of_order_is_decided_in_this_method": false}, "notes_on_the_results": {"notes": ["By Löwdin's projections, Mn2's d orbitals hold 4.93 electrons, and dxy + dx²−y² − (dxz + dyz)/2 − dz² is −0.47, with z along the axis of Vzz; Mn3's d orbitals hold 4.91 electrons, and dxy + dx²−y² − (dxz + dyz)/2 − dz² is −0.41, with z along the axis of Vzz; Mn4's d orbitals hold 4.92 electrons, and dxy + dx²−y² − (dxz + dyz)/2 − dz² is −0.42, with z along the axis of Vzz. These counts move charge from anions to cations, so they compare only between sites with like neighbours, and to about 0.03 electron. A positive imbalance makes Vzz more positive, but uneven p orbitals, which aren't counted, often outweigh it.", "Where the asymmetry is near 1, Vzz's sign and axis say little.", "The remaining notes are on the crystal's structure and ground state.", "The magnetic order is undecided, since the lowest states are too close to rank with confidence.", "The gap depends on the order: in r²SCAN+U and on the same k-points, another state, with opposed spins and no net moment, has a gap that is 0.20 eV wider.", "The electrons with a U may settle in several states, and this is the lowest that a search found in this cell."]}, "run_times": {"this_property": ["r²SCAN+U single point with electric field gradients (70 atoms, 4×4×4 k-mesh, spin-polarised): 4.5 min on 16 vCPUs (AMD EPYC).", "r²SCAN+U single point (70 atoms, 4×4×4 k-mesh, spin-polarised): 9.0 min on 16 vCPUs (AMD EPYC).", "Together these used 3.6 vCPU-hours."]}}